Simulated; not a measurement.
{"formula": "Hf5Zr3", "space_group": "Pmm2", "property": "plasma frequency and Fermi velocity", "method": {"name": "r²SCAN", "program": "The DFT code and BoltzTraP2 26.3.1", "known_error": "In our tests on 28 metals, its plasma frequencies missed the measured ones by 13% in the median and were mostly too high, most of all in the magnets Fe and FeSn, at 1.7 and 2.6 times the measured."}, "notes": ["BoltzTraP2 interpolated the bands from 3514 irreducible k-points. The sums over the Fermi surface are at 300 K, without spin–orbit coupling. The plasma frequency is Drude's, unscreened. All electrons are taken to have one mean free path λ, which isn't calculated. Correlations that make electrons heavier are left out."], "values": {"plasma_frequency_eV": 3.82, "rms_fermi_velocity_1e5_m_per_s": 4.41, "resistivity_times_mean_free_path_1e-16_ohm_m2": 15.5, "lowest_plasma_frequency_eV": 3.41, "highest_plasma_frequency_eV": 4.07, "resistivity_times_mean_free_path_along_best_axis_1e-16_ohm_m2": 12.7, "resistivity_times_mean_free_path_along_worst_axis_1e-16_ohm_m2": 20.1}, "structure": {"cell": {"a": 3.215, "b": 5.073, "c": 11.165}, "sites": [["Hf", "1a", 0, 0, 0], ["Hf", "1a", 0, 0, 0.4934], ["Hf", "1b", 0, 0.5, 0.1656], ["Hf", "1c", 0.5, 0, 0.2463], ["Hf", "1d", 0.5, 0.5, 0.4111], ["Zr", "1b", 0, 0.5, 0.6602], ["Zr", "1c", 0.5, 0, 0.7473], ["Zr", "1d", 0.5, 0.5, 0.9161]], "relaxed_in": "r²SCAN", "starting_structure": "a calculated one from the Alexandria database"}, "ground_state": {"method": "r²SCAN", "program": "dft", "energy_above_hull_meV_per_atom": 23, "magnetic_order": "none"}, "notes_on_the_results": {"notes": ["The plasma frequency is 4.07 eV along b, 3.95 along a and 3.41 along c, with a root mean square of 3.82. On their own k-mesh, these sums have 0.65 states per eV and atom at the Fermi level.", "The resistivity times λ is 12.7 × 10⁻¹⁶ Ω m² along b, 15.4 along a and 20.1 along c, with a harmonic mean of 15.5."]}, "run_times": {"this_property": ["r²SCAN single point with band energies (8 atoms, 240 k-points, bands at 84 k-points): 30 s on 4 vCPUs (AMD EPYC).", "r²SCAN single point with band energies, 9 runs (8 atoms, 240 k-points): from 19 s (bands at 198 k-points) to 72 s (bands at 1,757 k-points) on 16 vCPUs (AMD EPYC), summing to 6.1 min.", "BoltzTraP2, band interpolation and Boltzmann transport, 4 runs (8 atoms, 10 bands): from 3 s (84 irreducible k-points) to 11 s (1,323 irreducible k-points) on 4 vCPUs (AMD EPYC), summing to 23 s.", "BoltzTraP2, band interpolation and Boltzmann transport (8 atoms, 10 bands, 3,514 irreducible k-points): 37 s on 32 vCPUs (AMD EPYC).", "Together these used 2.0 vCPU-hours."]}}